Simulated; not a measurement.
{"material": "amorphous Ga₂Hf₂O₇ on InGaAs₂", "family": "amorphous insulators on silicon, germanium and other cubic channels", "design": {"channel": "InGaAs2", "host": "Ga", "guest": "Hf", "share": 0.5, "nitrogen": 0}, "what": "one cell of amorphous Ga₂Hf₂O₇", "formula": "Ga20Hf20O70", "method": "Quenched from the melt with the learned potential PET-MAD, which also gave the vibrations, and relaxed with its cell in r²SCAN (our DFT code). The gap with vibrations is from one snapshot, so its difference from the gap at rest is noisy. A gap is at Γ. It passes over one filled level for every 20 anions, and up to as many empty ones that are spread over fewer than ten atoms. The optical permittivity is from r²SCAN in VASP.", "check_against_measurements": {"summary": "This method failed its check, against internal photoemission from one group on 12 channels and photoemission from seven groups on silicon. Between channels, a change in the insulator's conduction edge over the channel's valence edge was 0.68 eV off (root mean square), where 0.5 was allowed and predicting no change gives 0.70. A change of insulator was 0.69 eV off for electrons, against 0.64, and 0.87 for holes, against 0.92. Without silica, both were about twice as far off as predicting no change. Against internal photoemission, the conduction edges of insulators other than silica lay 0.5 eV too low on silicon, on average, and 0.5 eV too high on germanium. Barriers for holes were 0.7 eV too high on average, and Al₂O₃'s and HfO₂'s on silicon 0.9 to 2.3 eV too high. Nine of the alloy channels weren't compared, SiGe among them. The channel's gap, which the barrier for electrons subtracts, is unchecked, as are the density, the permittivity and the bonds.", "properties": {}}, "caveats": ["By our own rule, a cell is partly crystallised if its cations' strongest Bragg peak is over half a perfect crystal's. Glassy ones have 0.15 to 0.4 of it, and some lie between.", "The hybrid's gaps of these glasses can miss those of real films by about 2 eV either way. Silica's is 9.9 eV against a measured 8.9 (Afanas'ev and Stesmans, 2000)."], "quench_ps": 13.8, "partly_crystallised": false, "density_g_cm3": 7.092, "optical_permittivity_zz": 3.745, "gap_ev": {"r2scan": 3.875, "hse06": 4.985, "dielectric_dependent_pbe0": 5.899, "dielectric_dependent_pbe0_with_vibrations": 5.667}, "cations": {"Ga": {"anions_around": 4.7, "median_bond_angstrom": 1.901}, "Hf": {"anions_around": 6.3, "median_bond_angstrom": 2.103}}, "largest_force_left_ev_angstrom": 0.026, "structure_from_learned_potential": {"lattice_angstrom": [[11.31, 0.0, 0.0], [0.0, 11.31, 0.0], [0.0, 0.0, 11.31]], "sites_fractional": [["O", 0.3613, 0.0006, 0.5853], ["Hf", 0.729, 0.8994, 0.0577], ["O", 0.2844, 0.7538, 0.1926], ["O", 0.611, 0.4196, 0.4451], ["O", 0.9375, 0.8922, 0.1027], ["Hf", 0.3904, 0.197, 0.2512], ["Hf", 0.7047, 0.2049, 0.7034], ["Hf", 0.998, 0.0719, 0.6869], ["Hf", 0.5238, 0.9977, 0.4932], ["O", 0.2371, 0.5088, 0.0645], ["Ga", 0.9424, 0.7273, 0.1445], ["O", 0.9241, 0.7975, 0.4553], ["O", 0.3094, 0.5709, 0.3467], ["O", 0.4936, 0.3996, 0.9514], ["O", 0.7769, 0.9983, 0.202], ["O", 0.5363, 0.0958, 0.3252], ["Ga", 0.589, 0.4385, 0.8142], ["O", 0.2491, 0.875, 0.7845], ["O", 0.3298, 0.2425, 0.6024], ["O", 0.6289, 0.0799, 0.8036], ["Ga", 0.063, 0.8782, 0.4386], ["Ga", 0.4775, 0.6098, 0.6161], ["Ga", 0.9768, 0.9865, 0.9641], ["O", 0.0214, 0.9452, 0.813], ["O", 0.9066, 0.0347, 0.4024], ["O", 0.7918, 0.313, 0.5717], ["O", 0.0464, 0.1345, 0.2209], ["Ga", 0.9388, 0.0072, 0.2394], ["O", 0.5896, 0.9131, 0.6288], ["O", 0.6805, 0.9005, 0.4221], ["Hf", 0.7033, 0.9086, 0.7607], ["Ga", 0.5986, 0.7593, 0.4286], ["O", 0.5333, 0.2535, 0.1539], ["O", 0.0816, 0.9223, 0.285], ["O", 0.8856, 0.6007, 0.5478], ["Hf", 0.1079, 0.2104, 0.0672], ["O", 0.493, 0.5707, 0.7727], ["Ga", 0.6217, 0.3497, 0.0494], ["O", 0.5685, 0.3319, 0.6941], ["O", 0.3971, 0.9308, 0.0259], ["Ga", 0.818, 0.9335, 0.4971], ["O", 0.2657, 0.2408, 0.1374], ["O", 0.5838, 0.8782, 0.9035], ["O", 0.2413, 0.1572, 0.3916], ["Hf", 0.7455, 0.482, 0.5456], ["Ga", 0.1765, 0.0537, 0.2856], ["Ga", 0.227, 0.6822, 0.0523], ["Ga", 0.205, 0.6855, 0.3252], ["O", 0.7613, 0.2557, 0.0978], ["O", 0.851, 0.4753, 0.3713], ["O", 0.0463, 0.6652, 0.2918], ["Hf", 0.464, 0.5037, 0.3459], ["O", 0.5841, 0.8014, 0.1355], ["Ga", 0.398, 0.5022, 0.0365], ["Hf", 0.7946, 0.6138, 0.8679], ["O", 0.9894, 0.3634, 0.1249], ["O", 0.4178, 0.4842, 0.5391], ["O", 0.3285, 0.0189, 0.2341], ["O", 0.6986, 0.3217, 0.889], ["O", 0.0946, 0.9746, 0.5641], ["O", 0.8775, 0.1937, 0.7843], ["O", 0.9385, 0.137, 0.0142], ["O", 0.1626, 0.1377, 0.7037], ["Hf", 0.101, 0.759, 0.8254], ["Ga", 0.3263, 0.1122, 0.7073], ["O", 0.4947, 0.514, 0.1664], ["O", 0.9292, 0.6999, 0.7966], ["O", 0.6228, 0.647, 0.5462], ["O", 0.6109, 0.0449, 0.0638], ["O", 0.3745, 0.079, 0.8562], ["Hf", 0.8473, 0.371, 0.2274], ["O", 0.0174, 0.2115, 0.5438], ["Ga", 0.1789, 0.1931, 0.5366], ["Hf", 0.2609, 0.8477, 0.6084], ["O", 0.5795, 0.1571, 0.5574], ["O", 0.6846, 0.7321, 0.7855], ["Hf", 0.875, 0.2846, 0.9376], ["O", 0.3847, 0.6632, 0.9839], ["O", 0.8132, 0.0835, 0.5997], ["O", 0.4668, 0.8549, 0.3772], ["O", 0.8973, 0.4732, 0.9255], ["Hf", 0.6628, 0.6333, 0.155], ["O", 0.0451, 0.6435, 0.0561], ["O", 0.0711, 0.3133, 0.9219], ["Ga", 0.263, 0.9555, 0.9342], ["O", 0.2083, 0.7998, 0.4401], ["Hf", 0.4828, 0.3155, 0.5377], ["O", 0.7946, 0.7188, 0.0344], ["O", 0.4145, 0.3278, 0.3638], ["O", 0.1716, 0.8177, 0.9819], ["O", 0.626, 0.5981, 0.9675], ["O", 0.8471, 0.8726, 0.6504], ["Hf", 0.5227, 0.7086, 0.8821], ["Ga", 0.5146, 0.0282, 0.9292], ["Hf", 0.0759, 0.4869, 0.9703], ["Ga", 0.9115, 0.6343, 0.3821], ["O", 0.1491, 0.5917, 0.8517], ["Ga", 0.9342, 0.7338, 0.6278], ["O", 0.389, 0.7398, 0.6261], ["O", 0.5877, 0.641, 0.3182], ["O", 0.1445, 0.0509, 0.9944], ["O", 0.1002, 0.7517, 0.6461], ["O", 0.8185, 0.6864, 0.2501], ["Hf", 0.6686, 0.1394, 0.2124], ["Ga", 0.8677, 0.193, 0.4738], ["O", 0.7305, 0.5055, 0.7333], ["O", 0.8098, 0.948, 0.9114], ["Hf", 0.4182, 0.8685, 0.1954], ["O", 0.7216, 0.4631, 0.1395], ["O", 0.7949, 0.2291, 0.3254]]}, "structure_after_r2scan": {"lattice_angstrom": [[11.054, 0.045, 0.206], [0.045, 11.45, -0.122], [0.206, -0.122, 11.26]], "sites_fractional": [["O", 0.3602, 0.0028, 0.5862], ["Hf", 0.7314, 0.8988, 0.0555], ["O", 0.2808, 0.754, 0.1933], ["O", 0.6112, 0.4174, 0.4446], ["O", 0.938, 0.8908, 0.1028], ["Hf", 0.3862, 0.2038, 0.2571], ["Hf", 0.7, 0.2153, 0.7135], ["Hf", 0.9922, 0.0585, 0.687], ["Hf", 0.5275, 0.007, 0.4962], ["O", 0.2278, 0.5076, 0.0721], ["Ga", 0.9386, 0.7273, 0.1422], ["O", 0.9245, 0.7974, 0.4544], ["O", 0.2913, 0.5562, 0.3494], ["O", 0.4902, 0.4022, 0.954], ["O", 0.7723, 0.0007, 0.2018], ["O", 0.5355, 0.1127, 0.3379], ["Ga", 0.5812, 0.4574, 0.8202], ["O", 0.2743, 0.8446, 0.7743], ["O", 0.3258, 0.2418, 0.6063], ["O", 0.6299, 0.087, 0.8147], ["Ga", 0.0649, 0.8797, 0.4309], ["Ga", 0.4843, 0.6162, 0.6244], ["Ga", 0.9873, 0.9843, 0.9638], ["O", 0.0394, 0.9397, 0.8115], ["O", 0.9012, 0.0296, 0.4031], ["O", 0.7893, 0.3129, 0.5745], ["O", 0.0435, 0.1353, 0.2193], ["Ga", 0.9372, 0.007, 0.2382], ["O", 0.5895, 0.9244, 0.6383], ["O", 0.6728, 0.892, 0.4307], ["Hf", 0.708, 0.9157, 0.7617], ["Ga", 0.568, 0.7616, 0.4452], ["O", 0.5315, 0.2576, 0.1556], ["O", 0.0852, 0.9254, 0.279], ["O", 0.8921, 0.6015, 0.5464], ["Hf", 0.1124, 0.2091, 0.0637], ["O", 0.4878, 0.5978, 0.7831], ["Ga", 0.6204, 0.3526, 0.0491], ["O", 0.5608, 0.3449, 0.7026], ["O", 0.4003, 0.8996, 0.0055], ["Ga", 0.8131, 0.9291, 0.4999], ["O", 0.2644, 0.2483, 0.1424], ["O", 0.5999, 0.8896, 0.9112], ["O", 0.2428, 0.1506, 0.3906], ["Hf", 0.7469, 0.4842, 0.5438], ["Ga", 0.1779, 0.0565, 0.2757], ["Ga", 0.2197, 0.6821, 0.0551], ["Ga", 0.2008, 0.6782, 0.3203], ["O", 0.7605, 0.256, 0.0972], ["O", 0.8488, 0.4783, 0.3698], ["O", 0.0407, 0.6666, 0.2816], ["Hf", 0.4551, 0.5047, 0.3553], ["O", 0.5757, 0.7887, 0.1155], ["Ga", 0.3922, 0.5003, 0.0477], ["Hf", 0.7968, 0.6147, 0.8665], ["O", 0.9897, 0.3601, 0.1207], ["O", 0.4166, 0.4917, 0.5508], ["O", 0.3323, 0.0268, 0.2114], ["O", 0.7012, 0.323, 0.8871], ["O", 0.1054, 0.9676, 0.5599], ["O", 0.8803, 0.1905, 0.7828], ["O", 0.9439, 0.1373, 0.0086], ["O", 0.1575, 0.1302, 0.7061], ["Hf", 0.1123, 0.7434, 0.8193], ["Ga", 0.3242, 0.1149, 0.7115], ["O", 0.4932, 0.5083, 0.1735], ["O", 0.9361, 0.6973, 0.7908], ["O", 0.6343, 0.6401, 0.5447], ["O", 0.5937, 0.0383, 0.08], ["O", 0.3713, 0.0705, 0.8567], ["Hf", 0.8458, 0.3688, 0.2281], ["O", 0.0142, 0.1969, 0.5451], ["Ga", 0.1786, 0.1852, 0.5404], ["Hf", 0.268, 0.8465, 0.5942], ["O", 0.5749, 0.1637, 0.5703], ["O", 0.69, 0.74, 0.7935], ["Hf", 0.8794, 0.2835, 0.9353], ["O", 0.3813, 0.6547, 0.9948], ["O", 0.8034, 0.0805, 0.6045], ["O", 0.4622, 0.8794, 0.3638], ["O", 0.9009, 0.4712, 0.9195], ["Hf", 0.6575, 0.6303, 0.1612], ["O", 0.042, 0.6429, 0.0451], ["O", 0.0826, 0.3094, 0.9185], ["Ga", 0.2648, 0.9417, 0.9233], ["O", 0.209, 0.7952, 0.431], ["Hf", 0.4815, 0.3211, 0.5439], ["O", 0.7952, 0.72, 0.0356], ["O", 0.4058, 0.3326, 0.3743], ["O", 0.1684, 0.8126, 0.9755], ["O", 0.6274, 0.5944, 0.9688], ["O", 0.8649, 0.8821, 0.6541], ["Hf", 0.5236, 0.7266, 0.9112], ["Ga", 0.5141, 0.0315, 0.9341], ["Hf", 0.0806, 0.4818, 0.9633], ["Ga", 0.9056, 0.6372, 0.3803], ["O", 0.1601, 0.5795, 0.8422], ["Ga", 0.9428, 0.7344, 0.6244], ["O", 0.4208, 0.7491, 0.5585], ["O", 0.5644, 0.6524, 0.322], ["O", 0.1534, 0.0447, 0.998], ["O", 0.1124, 0.7462, 0.6388], ["O", 0.8098, 0.6864, 0.2525], ["Hf", 0.6666, 0.1438, 0.2143], ["Ga", 0.863, 0.1881, 0.4775], ["O", 0.7278, 0.51, 0.7357], ["O", 0.8195, 0.953, 0.9131], ["Hf", 0.4154, 0.8701, 0.1907], ["O", 0.7236, 0.4636, 0.1402], ["O", 0.7969, 0.228, 0.3265]]}, "run_times": ["r²SCAN and HSE06 on the channel's crystal in our DFT code (8 atoms): 279 s on 16 vCPUs (AMD EPYC).", "melt, quench and vibrations of the glass with PET-MAD, 6 runs (110 atoms): 1,076 to 1,685 s each on 4 vCPUs (Intel Xeon).", "r²SCAN relaxation of the glass in our DFT code, 6 runs (110 atoms): 216 to 539 s each on 16 vCPUs (AMD EPYC).", "levels of the glass in our DFT code, once with HSE06 and twice with dielectric-dependent PBE0, 6 runs (110 atoms): 463 to 854 s each on 16 vCPUs (AMD EPYC, Intel Xeon).", "melt and quench of the insulator on the channel with PET-MAD, 10 runs (254 atoms): 666 to 1,337 s each on 16 vCPUs (AMD EPYC, Intel Xeon).", "r²SCAN relaxation of the stack in our DFT code, 10 runs (254 atoms): 360 to 1,750 s each on 16 vCPUs (AMD EPYC, Intel Xeon)."]}